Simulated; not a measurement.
{"formula": "MgMnInO4", "space_group": "P4_122", "property": "Bader charges", "method": {"name": "r²SCAN+U (U = 1.7 eV on Mn), with Bader's analysis of the density", "program": "our DFT code", "known_error": "In our tests on over 100 crystals, our DFT code's and VASP's mean charges of an element differed by 0.01 e in the median, and by about 0.3 e at most, in perchlorates, where our DFT code's match a calculation with all the electrons."}, "notes": ["A Bader charge is not an oxidation state: in a salt it's usually smaller, and in an alloy it also counts how the atoms share the space.", "Our own script averages the atoms' charges, and gives any maximum of the density on a bond between two like atoms of a non-metal or metalloid to those atoms.", "The remaining notes are on the crystal's structure and ground state.", "In our tests on oxides, the gap in r²SCAN with a U missed measured ones by 0.5 eV on average, and was about as often too wide as too narrow.", "r²SCAN+U can choose the wrong magnetic order, or give one to a crystal that really has none."], "structure": {"cell": {"a": 6.05, "c": 9.06}, "sites": [["Mg", "4c", 0.243, 0.243, 0.375], ["Mn", "4a", 0, 0.2422, 0], ["In", "4b", 0.5, 0.2405, 0], ["O", "8d", 0.0185, 0.2301, 0.7551], ["O", "8d", 0.2325, 0.4773, -0.0023]], "relaxed_in": "r²SCAN+U (U = 1.7 eV on Mn)", "starting_structure": "a calculated one from the Open Quantum Materials Database"}, "values": {"mean_charges_e": {"Mg": 1.75, "Mn": 1.82, "In": 1.92, "O": -1.38}, "mean_basin_volumes_Å3": {"Mg": 5.5, "Mn": 7.9, "In": 11.4, "O": 14.5}}, "ground_state": {"method": "r²SCAN+U", "program": "our DFT code", "energy_above_hull_meV_per_atom": 62, "magnetic_order": "antiferromagnetic"}, "run_times": {"this_property": ["Our DFT code, r²SCAN+U single point with Bader charges (56 atoms, 54 k-points, spin-polarised): 90 s on 16 vCPUs (AMD EPYC)."]}}